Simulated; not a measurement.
{"formula": "V4Rh5In", "space_group": "P4/mmm", "property": "magnetocrystalline anisotropy and orbital moments", "method": {"name": "r²SCAN with spin–orbit coupling, in the projected form, by second variation, summed by tetrahedra", "program": "dft", "known_error": "On 20 ferromagnetic metals in our tests, given their measured structures and orders, it had the measured easy direction for 16 and the anisotropy constant within a factor of two for 10, but another order can reverse its sign. r²SCAN has no unique form for spins that can tilt. On 60 random magnets with small cells, in the DFT code but with smearing, older PAW data and coarser k-meshes, the spin–orbit part in its multicollinear form, which we trust less, differed from the projected form's by a median of 21%, and had the other sign for 6. In the projected form, second variation came within 10% of self-consistent runs for 56 of the 58 of those that had both."}, "notes": ["The anisotropy is for 0 K, and includes the dipolar energy. We haven't tested the orbital moments against measurements.", "The remaining notes are on the crystal's structure and ground state.", "r²SCAN can give a metal moments that are too large, or that the real one lacks, and can choose the wrong order."], "caution": "The crystal's structure or ground state is in some doubt; see the notes after the results.", "values": {"anisotropy_constant_MJ_per_m3": 0.3, "anisotropy_energy_meV_per_magnetic_atom": 0.068, "easy_axis": "c", "direction_is_clear_of_the_k_point_error": true, "orbital_moments_μB": {"spins along c": {"V2": 0.005, "Rh2": 0.002, "Rh3": 0.004}, "spins along a": {"V2": 0.001, "Rh2": 0.003, "Rh3": 0.012}}}, "structure": {"cell": {"a": 2.815, "c": 17.939}, "sites": [["V", "2g", 0, 0, 0.0983], ["V", "2g", 0, 0, 0.2947], ["Rh", "1c", 0.5, 0.5, 0], ["Rh", "2h", 0.5, 0.5, 0.1948], ["Rh", "2h", 0.5, 0.5, 0.3859], ["In", "1b", 0, 0, 0.5]], "relaxed_in": "r²SCAN", "starting_structure": "a calculated one from the Alexandria database"}, "ground_state": {"method": "r²SCAN", "program": "dft", "energy_above_hull_meV_per_atom": 49, "magnetic_order": "antiferromagnetic", "kind_of_order_is_decided_in_this_method": false}, "notes_on_the_results": {"notes": ["In the calculated order, spins are parallel out to 2.81 Å, and opposed in all of the V1–V2 pairs at 3.52 Å and in all of the V1–V1 pairs at 3.53 Å. An element's sites are numbered as they come in the structure. The real crystal's pattern can be another.", "Spin–orbit coupling is added to the collinear state by second variation. In r²SCAN the spin moments within atomic spheres are V1 ±1.05, V2 ±1.01, Rh2 ±0.03, Rh3 ±0.07 μB.", "The easy axis is c. Spins at right angles to it, along a, cost 0.068 meV per magnetic atom more, so K = 0.305 MJ/m³, to within about 0.033 from the k-points and how they are summed.", "In meV per magnetic atom, the energy along a less that along c is made of +0.087 from spin–orbit coupling in second variation with smearing, +0.002 from removing the smearing and −0.022 from the dipolar fields between the atoms (without a sample's shape). Half the change in each element's spin–orbit energy is V −0.028, Rh +0.116, In −0.005. That splits what two elements cause together equally between them, and would add up to the first part if second order were exact.", "Orbital moments are means over a site's atoms, projected on orthogonalised (Löwdin) atomic orbitals, in second variation, and positive where parallel to the atom's spin.", "The dipolar part is summed over the spin density of the run without spin–orbit coupling. It leaves out each atom's field on itself, taking an atom to be all the points that lie nearest to it. With touching spheres as the atoms, it would be −0.023 meV per magnetic atom, in place of −0.022.", "In its projected form, r²SCAN sees the spin density only along the direction that is being tested, so a tilt of the spins away from that direction has no exchange field.", "The finest k-mesh has 4,056 points. The directions' energies are summed on it by tetrahedra, which have no smearing but converge more slowly with the k-mesh. The density, the spin and orbital moments and the elements' shares have a Gaussian smearing of 0.1 eV. The PAW data and the cutoff, of 495 eV, are the defaults of the DFT code.", "The remaining notes are on the crystal's structure and ground state.", "The magnetic order is undecided, since the lowest states are too close to rank with confidence."]}, "run_times": {"this_property": ["r²SCAN single point (10 atoms, 507 k-points, spin-polarised): 96 s on 4 vCPUs (Intel Xeon).", "NumPy and SciPy, dipolar sum over the spin density: 10 s on 4 vCPUs (Intel Xeon).", "r²SCAN single point with force-theorem magnetic anisotropy, continued from the converged state (10 atoms, 507 k-points, 4,056-point k-mesh for the non-self-consistent bands, spin-polarised): 21 min on 4 vCPUs (Intel Xeon).", "Together these used 91 vCPU-minutes."]}}